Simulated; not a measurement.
{"formula": "Rb2BaSnSb2", "space_group": "Pmc2_1", "property": "Bader charges", "method": {"name": "r²SCAN+rVV10, with Bader's analysis of the density", "program": "our DFT code", "known_error": "In our tests on over 100 crystals, our DFT code's and VASP's mean charges of an element differed by 0.01 e in the median, and by about 0.3 e at most, in perchlorates, where our DFT code's match a calculation with all the electrons."}, "notes": ["Sites are numbered by element in the order of the structure's list, and are given only where an element's atoms differ by 0.05 e or more.", "A Bader charge is not an oxidation state: in a salt it's usually smaller, and in an alloy it also counts how the atoms share the space.", "Our own script averages the atoms' charges, and gives any maximum of the density on a bond between two like atoms of a non-metal or metalloid to those atoms.", "The values leave out spin–orbit coupling.", "The remaining notes are on the crystal's structure and ground state.", "With spin–orbit coupling a gap in r²SCAN+rVV10 is usually too narrow, so it needn't be nearer the real one than the gap without."], "caution": "The crystal's structure or ground state is in some doubt; see the notes after the results.", "structure": {"cell": {"a": 4.697, "b": 10.039, "c": 10.033}, "sites": [["Rb", "2a", 0, 0.1951, 0], ["Rb", "2b", 0.5, 0.0857, 0.3205], ["Ba", "2a", 0, 0.4438, 0.4331], ["Sn", "2b", 0.5, 0.2901, 0.7339], ["Sb", "2a", 0, 0.1506, 0.6048], ["Sb", "2b", 0.5, 0.4327, 0.161]], "relaxed_in": "r²SCAN+rVV10", "starting_structure": "a calculated one from the Alexandria database"}, "values": {"mean_charges_e": {"Rb": 0.71, "Ba": 1.28, "Sn": -0.09, "Sb": -1.3}, "charges_of_unlike_sites_e": {"Sb1": -1.19, "Sb2": -1.41}, "mean_basin_volumes_Å3": {"Rb": 31.7, "Ba": 30.8, "Sn": 37.0, "Sb": 52.7}}, "ground_state": {"method": "r²SCAN+rVV10", "program": "our DFT code", "energy_above_hull_meV_per_atom": 21, "magnetic_order": "none"}, "notes_on_the_results": {"notes": ["The remaining notes are on the crystal's structure and ground state.", "In r²SCAN+rVV10, a gap as narrow as this crystal's is often half the real one, or less."]}, "run_times": {"this_property": ["Our DFT code, r²SCAN+rVV10 single point with Bader charges (12 atoms, 84 k-points): 1.9 min on 4 vCPUs (Intel Xeon)."]}}